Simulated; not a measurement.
{"material": "amorphous Ta₅₁Ti₄₉ oxide", "family": "optical oxide films and glasses", "design": {"base": "Ta", "second": "Ti", "second_percent": 49, "third": null, "third_percent": 0, "fourth": null, "fourth_percent": 0}, "nominal_atomic_percent": {"O": 69.28, "Ta": 15.67, "Ti": 15.05}, "method": "One cell of this glass, which learned potentials quenched from the melt and DFT then relaxed. One cell's values scatter about the glass's. Springs kept the hot anions from pairing. So fast a quench leaves more disorder than a real glass has, and the composition may really crystallise or unmix. VASP then calculated the cells in r²SCAN+rVV10 at one k-point, without spin. A cell counts as relaxed if no force is over 0.15 eV/Å. A learned potential proposes how the ions follow a strain or a field, and directions in which it slides are pinned. That can leave one cell's modulus a fifth too high. The moduli are Voigt's averages, an upper bound. Neighbours are counted within 1.32 times the cation's usual distance to its three nearest anions, and their means are over the cations. The mean bond length averages each kind of bond's median. The formation energy is from the elements' crystals and molecules, whose runs had their own cutoff and k-meshes, with no correction. The electrons' responses are plain r²SCAN's. The spectrum is of independent electrons on a finer mesh, with the empty bands raised by HSE06's shift. Tauc's line is fitted where α is 30,000 to 200,000 per cm, and no gap is given where it ends well below the cells' lowest transitions. The index is at 633 nm, from ε∞ in a finite field, with that spectrum's dispersion.", "check_against_measurements": {"summary": "Against measurements on dense films and bulk glasses of oxides and oxynitrides, this method's mean error, and its root-mean-square error in a change, were: density 1% low and 5% (45 cases); Young's modulus 18% low and 21% (29 cases); index 1% high and 3% (34 cases); dielectric constant κ 3% low and 37% (76 cases); Tauc gap 13% low and 23% (31 cases, and 1 with no value). Over amorphous materials of all sorts, they were 1% high and 2% for 50 bond lengths, and 1% high and 13% for 53 coordination numbers. No formation energy or thermal conductivity was compared.", "properties": {"density": {"bar": "met", "least_change_taken_as_resolved": "12%"}, "Young's modulus": {"bar": "missed, with an error in a change of 21% (23% among films), against a bar of 11% and 64% for predicting no change", "least_change_taken_as_resolved": "26%"}, "refractive index": {"bar": "missed, with an error in a change of 4.1% among films, against a bar of 3.5% and 19% for predicting no change", "least_change_taken_as_resolved": "7%"}, "dielectric constant κ": {"bar": "missed, with an error in a change of 37% (45% among films), against a bar of 15% and 90% for predicting no change", "least_change_taken_as_resolved": "57%"}, "Tauc gap": {"bar": "missed, with an error in a change of 23%, against a bar of 9% and 39% for predicting no change", "least_change_taken_as_resolved": "26%"}, "mean bond length": {"bar": "missed, with an error in a change of 2.7% among films, against a bar of 2% and 22% for predicting no change", "least_change_taken_as_resolved": "4%"}, "mean coordination number": {"bar": "missed, with an error in a change of 13% (15% among films), against a bar of 10% and 69% for predicting no change", "least_change_taken_as_resolved": "17%"}}}, "atoms_in_the_cell": {"O": 70, "Ta": 16, "Ti": 15}, "density_g_per_cm3": 5.991, "youngs_modulus_gpa": 93.286, "mean_coordination": 5.452, "mean_bond_length_angstrom": 1.929, "formation_energy_ev_per_atom": -3.127, "static_dielectric_constant": 20.847, "refractive_index": 2.218, "tauc_gap_ev": 4.327, "bulk_modulus_gpa": 68.014, "shear_modulus_gpa": 36.686, "electronic_dielectric_constant": 4.681, "hse06_gap_between_levels_at_gamma_ev": 4.458, "failures": [], "structure_from_the_learned_potential": {"cubic_cell_side_angstrom": 10.944, "positions_angstrom": {"O": [[9.919, 5.894, 9.754], [1.944, 3.357, 0.789], [8.639, 2.443, 2.82], [6.76, 3.095, 5.143], [10.575, 9.142, 8.724], [10.011, 3.065, 9.596], [3.523, 6.139, 9.703], [2.246, 7.518, 7.728], [10.704, 6.562, 7.493], [0.728, 4.477, 6.732], [1.077, 4.27, 9.225], [8.118, 7.897, 7.885], [2.786, 2.202, 9.735], [10.031, 10.162, 3.812], [2.112, 7.872, 0.078], [6.704, 4.39, 2.718], [0.948, 0.905, 8.913], [9.342, 3.813, 7.052], [3.053, 0.758, 2.453], [5.469, 3.79, 7.367], [8.187, 6.308, 3.205], [0.313, 9.71, 0.522], [9.861, 1.717, 5.561], [4.157, 9.357, 0.898], [4.684, 0.809, 8.529], [6.533, 10.684, 1.13], [1.809, 10.851, 5.046], [2.664, 10.308, 7.425], [1.138, 9.511, 2.866], [9.009, 10.925, 1.549], [7.549, 2.191, 0.346], [6.755, 8.449, 5.007], [4.579, 1.367, 0.502], [3.119, 5.079, 7.191], [6.136, 7.804, 10.352], [7.628, 5.818, 0.661], [10.787, 7.116, 1.611], [5.504, 0.648, 5.968], [9.112, 0.538, 9.579], [7.325, 5.501, 6.132], [0.167, 1.225, 0.396], [9.752, 4.474, 4.351], [3.752, 7.838, 5.548], [4.992, 10.099, 3.572], [0.502, 1.351, 2.95], [6.81, 8.2, 1.823], [1.339, 3.005, 4.78], [2.145, 5.56, 4.951], [5.461, 9.321, 7.056], [10.35, 9.838, 6.233], [9.801, 4.7, 1.396], [5.614, 6.526, 8.021], [6.853, 9.96, 9.311], [4.35, 3.7, 2.101], [4.827, 3.981, 10.062], [5.539, 6.607, 3.713], [7.75, 10.484, 6.491], [2.807, 2.372, 6.932], [7.337, 1.784, 7.924], [4.679, 6.456, 1.09], [9.306, 7.576, 5.516], [7.605, 0.117, 3.985], [4.238, 8.65, 9.048], [8.795, 8.287, 0.031], [1.008, 7.836, 5.404], [4.358, 4.677, 4.731], [7.621, 4.055, 8.894], [5.885, 1.604, 2.802], [3.747, 2.361, 4.496], [2.65, 7.253, 2.8]], "Ta": [[4.521, 5.073, 8.452], [8.703, 4.296, 2.8], [10.723, 10.647, 9.825], [2.089, 1.361, 3.939], [5.44, 3.187, 3.772], [9.401, 6.477, 0.43], [9.067, 0.072, 5.283], [6.316, 6.417, 1.948], [7.723, 6.899, 4.958], [3.925, 7.676, 10.688], [0.981, 2.622, 10.281], [8.204, 2.421, 9.556], [3.66, 6.581, 4.23], [6.35, 8.316, 8.441], [3.86, 3.053, 0.424], [4.687, 10.853, 1.84]], "Ti": [[0.63, 9.439, 4.749], [7.196, 3.789, 6.902], [2.863, 3.801, 5.683], [6.193, 10.232, 4.932], [1.454, 6.395, 6.584], [3.49, 8.778, 7.299], [9.824, 8.189, 7.297], [10.517, 3.471, 5.632], [6.166, 0.345, 7.62], [2.93, 1.099, 8.141], [1.321, 8.093, 1.687], [10.501, 4.711, 8.37], [10.772, 10.87, 1.989], [7.202, 9.137, 0.232], [7.652, 1.136, 1.931]]}}, "structure_relaxed_by_dft": {"cubic_cell_side_angstrom": 10.947, "positions_angstrom": {"O": [[9.914, 5.892, 9.751], [1.944, 3.347, 0.793], [8.642, 2.43, 2.835], [6.768, 3.076, 5.148], [10.581, 9.154, 8.7], [10.013, 3.084, 9.601], [3.527, 6.148, 9.69], [2.242, 7.548, 7.761], [10.739, 6.554, 7.501], [0.752, 4.47, 6.731], [1.106, 4.262, 9.23], [8.139, 7.901, 7.87], [2.796, 2.176, 9.763], [10.027, 10.181, 3.817], [2.118, 7.879, 0.086], [6.718, 4.392, 2.742], [0.933, 0.913, 8.921], [9.355, 3.827, 7.075], [3.034, 0.752, 2.445], [5.462, 3.791, 7.348], [8.21, 6.312, 3.173], [0.309, 9.709, 0.516], [9.868, 1.719, 5.562], [4.15, 9.374, 0.885], [4.695, 0.83, 8.545], [6.538, 10.674, 1.148], [1.79, 10.867, 5.046], [2.65, 10.328, 7.435], [1.116, 9.503, 2.862], [9.004, 10.927, 1.543], [7.554, 2.187, 0.35], [6.798, 8.458, 5.011], [4.613, 1.373, 0.51], [3.133, 5.109, 7.185], [6.124, 7.825, 10.339], [7.611, 5.804, 0.63], [10.777, 7.11, 1.621], [5.496, 0.646, 5.98], [9.094, 0.555, 9.567], [7.342, 5.497, 6.126], [0.149, 1.213, 0.393], [9.754, 4.487, 4.378], [3.757, 7.817, 5.566], [4.979, 10.083, 3.581], [0.483, 1.36, 2.942], [6.824, 8.185, 1.82], [1.337, 3.013, 4.792], [2.141, 5.567, 4.951], [5.464, 9.321, 7.025], [10.331, 9.826, 6.219], [9.793, 4.691, 1.389], [5.632, 6.526, 8.03], [6.844, 9.972, 9.295], [4.377, 3.703, 2.101], [4.836, 3.981, 10.064], [5.567, 6.608, 3.727], [7.748, 10.491, 6.512], [2.82, 2.395, 6.961], [7.349, 1.801, 7.903], [4.672, 6.474, 1.094], [9.335, 7.555, 5.491], [7.587, 0.105, 3.992], [4.257, 8.664, 9.027], [8.793, 8.292, 0.019], [1.024, 7.857, 5.442], [4.359, 4.679, 4.732], [7.585, 4.061, 8.895], [5.874, 1.589, 2.809], [3.74, 2.362, 4.498], [2.641, 7.254, 2.81]], "Ta": [[4.538, 5.072, 8.459], [8.714, 4.29, 2.817], [10.705, 10.649, 9.824], [2.069, 1.378, 3.937], [5.437, 3.182, 3.785], [9.392, 6.476, 0.428], [9.054, 0.079, 5.28], [6.318, 6.395, 1.947], [7.738, 6.888, 4.937], [3.938, 7.689, 10.68], [0.975, 2.611, 10.286], [8.208, 2.429, 9.56], [3.669, 6.572, 4.229], [6.36, 8.326, 8.418], [3.863, 3.053, 0.428], [4.682, 10.867, 1.854]], "Ti": [[0.626, 9.444, 4.751], [7.2, 3.797, 6.914], [2.86, 3.811, 5.701], [6.173, 10.219, 4.948], [1.49, 6.403, 6.597], [3.481, 8.791, 7.303], [9.844, 8.181, 7.275], [10.519, 3.472, 5.649], [6.178, 0.359, 7.633], [2.941, 1.1, 8.156], [1.32, 8.079, 1.693], [10.538, 4.721, 8.378], [10.77, 10.865, 1.982], [7.198, 9.14, 0.242], [7.648, 1.136, 1.936]]}}, "run_times": ["melt and quench on the learned potential PET-MAD-S 1.6 (with VASP's single points, to correct its pressure), 6 runs (101 to 104 atoms): 4,093 to 9,217 s each on 4 vCPUs (AMD EPYC, Intel Xeon).", "r²SCAN+rVV10 relaxation in VASP, 6 runs (101 to 104 atoms): 689 to 3,363 s each on 16 vCPUs (AMD EPYC, Intel Xeon).", "r²SCAN response to a field in VASP, 4 runs (101 to 104 atoms): 1,064 to 3,277 s each on 16 vCPUs (AMD EPYC).", "r²SCAN+rVV10 force constants in VASP, 4 runs (101 to 104 atoms): 626 to 961 s each on 16 vCPUs (AMD EPYC, Intel Xeon).", "r²SCAN+rVV10 elastic constants in VASP, 6 runs (101 to 104 atoms): 950 to 1,346 s each on 16 vCPUs (AMD EPYC, Intel Xeon).", "HSE06 levels in VASP, 4 runs (101 to 104 atoms): 189 to 251 s each on 16 vCPUs (AMD EPYC, Intel Xeon).", "r²SCAN optical spectrum in VASP, 4 runs (101 to 104 atoms): 544 to 967 s each on 16 vCPUs (AMD EPYC, Intel Xeon)."]}